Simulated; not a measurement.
{"title": "A matched pair for the selective deposition of Ru: Ru(tmm)(CO)₃, with SiMe₂Cl₂ as the inhibitor, on TiN(100) and on Si₃N₄", "precursor": "Ru(tmm)(CO)₃ [tricarbonyl(trimethylenemethane)ruthenium]", "inhibitor": "SiMe₂Cl₂ [dichlorodimethylsilane]", "series": ["Selective deposition: Ru(tmm)(CO)₃ [tricarbonyl(trimethylenemethane)ruthenium], after each inhibitor, on two surfaces. The first is bare TiN(100), and the second is amorphous Si₃N₄ with 4.3 NH₂ and 4.3 NH per nm²"], "method": "Plane-wave PAW DFT, on periodic slabs. Learned potentials quenched any glass and proposed the poses and paths, and r²SCAN+rVV10 refined the lowest, so it gives the structures, bond lengths and charges. The other functionals' energies are single points on those structures, with hybrids only where the slab has a gap. A lower pose or path may exist, and only a few sorts of first reaction were searched. On a layer those were up to three sorts at what is left of the surface, and one attack on the inhibitor.", "known_errors": "Such calculations failed our test of whether they predict a measured selectivity. A kinetic rule, which we fixed beforehand, turned their energies into a call of growth on one surface, on the other, or with no selectivity. It was right for 22 of 50 published cases (44%), where always saying “no selectivity” is right for 25. Of the 25 selective cases it got 6 and had 3 backwards, and it called 9 of the other 25 selective. Where all the functionals agreed it was right for 19 of 38. On 24 further cases it got 11, as does that same guess. This tests the slabs, the energies and that rule together, and says nothing of any one energy's accuracy. The simpler comparisons of rates that are given here weren't tested themselves, and neither they nor the methods' agreement should be read as a forecast of whether or where a film grows. Each surface is one small, ideal patch, which is taken to stay as it is. A rate is that of the most reactive site that was found, however scarce, so a face with few such sites can seem as reactive as one with many. Steps, grain boundaries, dirt, later reactions, the precursor's decomposition in the gas and the growth of nuclei are left out, so a ratio of first steps' rates isn't a film's selectivity. This method's transition states missed our check against measurements: r²SCAN+rVV10 put 18 of 19, mostly of small molecules on silicon and metals, lower against the gas than experiments do, and was off by 0.38 eV on average (76% of their mean size, or 3.7 decades in a rate at 250 °C), and rev-vdW-DF2 by 0.30 eV (59%). A second check judged r²SCAN+rVV10's mean errors by pass marks that we fixed beforehand. Its measurements are mostly of small molecules, and its desorptions mostly of weakly bound ones, near 200 K. The 55 free-energy barriers to desorption from metals were 22% off, mostly too high, which passes, but is no better than guessing one value for all (rev-vdW-DF2 was 30% off, mostly too low, and misses). Without Au and Ag r²SCAN+rVV10's error is 32%, which would miss. The 31 on bare oxides and graphite were 18% off, which passes (rev-vdW-DF2 was 29% off, and misses). The 20 prefactors of desorption were 1.5 decades off, mostly too high, which only just passes, but is no better than guessing one value for all. The 16 free-energy barriers to a first reaction on metals were 26% off, mostly too low, which misses (rev-vdW-DF2 was 26% off, mostly too low, and misses). The 14 free-energy barriers to a layer's decomposition on metals were 51% off, mostly too high, which misses, and is no better than guessing one value for all (rev-vdW-DF2 was 50% off, and misses). The worst was four times too high, in a perfect layer that left its fragments no free site, and 3 more layers gave no value. The 10 chances that a precursor reacts at a collision were 4.2 decades off, too high in 8, which misses, and is no better than guessing one value for all (rev-vdW-DF2 was 4.0 decades off, too high in 8, and misses). About half of those references are our estimates from the dose that saturates a face, whereas the calculation is for its best site. The 12 chances that H₂ or CH₄ reacts at a collision with a metal were 1.6 decades off, too high in 12, which passes (rev-vdW-DF2 was 1.0 decades off, too high in 10, and passes). The 43 full layers' densities were 27% off, which misses. On metals the outcome was right for 42 of 43 molecules that react on heating, and 18 of 27 that leave whole, which misses. Another 5 of its slowest cases hadn't ended. No rate was checked for a precursor of Mo, Ru or Hf, on a native oxide, or for any precursor on a layer. The Si₃N₄ slab isn't in its lowest form. The values here count from the slab as it was prepared, unless they say otherwise.", "definitions": "Energies are electronic ones, in eV, with no zero-point term. A binding energy, a top and a reaction energy count from the surface and the molecule apart, and are negative where they lie lower. A reaction's top is its highest saddle, or what stands in for one, and its products may lie higher still. Its barrier is that top above the whole molecule's bound state, as it's given. No barrier was searched between that state and the gas or a path's start, so the desorption barrier is taken as the binding's size. A reaction's values are those of the site where its path was followed, and its product may lie lower at another. A table of the fastest reaction's rates takes each method's own fastest at each temperature. Where an earlier saddle is given, though, it does lie between the gas and the bound state, and the top is the highest after it. But on a layer each reaction's way in from the gas was followed too, and gives the top where it's the harder step. A layer's loss counts from the intact layer, with any co-reactant apart. It's that of one of the better-held molecules, so a weaker one may go sooner, and the last ones later. A method that has no value for it is given r²SCAN+rVV10's in the fates. Those and the uptakes are a freshly dosed layer's, before any co-reactant. A star marks what is bound to the surface, and ·H a molecule or ligand that has taken up a hydrogen.", "rates": {"about": "Rates are by transition-state theory, from each named method's energies on r²SCAN+rVV10's structures, with a value for each temperature. The spread is the range of the methods' logarithms. rev-vdW-DF2 and optB88-vdW are close kin, so their agreement shows little. Gases are ideal, with their translation, rigid rotation, symmetry number and spin. Calculated vibrations are r²SCAN+rVV10's harmonic ones, of the whole molecule and of the surface's light atoms that it engages. A small imaginary one counts as real, and any under 50 cm⁻¹ is raised to that. Estimated vibrations come from a rule of ours, which turns a gas's rigid motions into soft vibrations and is fitted to calculated ones, so their prefactors are only typical ones. On 919 calculated states, most of them outside that fit, it misses the free energy's thermal part by 12% on average (about 13-fold in a rate at 280 °C), and by far more with bulky ligands, so it's shifted to match a like calculated state where there is one. For a bulky precursor that is bonded or reacting on an insulator's layer, that shift instead comes from fits of ours to how tightly its structure is held, made on about 4,000 calculated states. With each face left out in turn, they miss those states' thermal part by 5% on average (about threefold in a rate at 250 °C). They're less sure in the most crowded states, and at a top that is no saddle. On a conductor's layer the same fits are used, and are less sure, since they were made on insulators. They're corrected there by half of their mean miss on the clean face, for that precursor or else for others. Every site is taken to cover 0.2 nm², to match the calculated one, to ignore its neighbours and to trap each molecule that strikes it while it's empty. Desorption follows from that by detailed balance. Where an earlier saddle lies between the gas and the bound molecule, desorption has to cross that too. “At once” marks a constant over kT/h, about 10¹³ s⁻¹, where this theory fails and no spread is given. A reaction's rate is how fast an unreacted site is converted for good, if that were its only reaction. A product can fall back until its by-product leaves, or until a further step uses it up, which is assumed to take a second. Only the time that a site spends unreacted is counted, so a rate can exceed that step's. A layer's group that leaves as a molecule counts as lost only once it's in the gas. The rate includes the wait for a molecule, so it can't exceed the collisions, and methods that all reach that limit may still differ on the barrier. Tunnelling, other conformers and a weakly bound molecule's free gliding are left out, so the spread isn't the whole error. These are single steps on an ideal face, and not rates of growth.", "celsius": [150, 250, 350], "pressures_Pa": {"precursor": 10, "inhibitor": 100}}, "surfaces": {"TiN(100)": {"is": "bare TiN(100)", "work_function_eV": {"r²SCAN+rVV10": 2.79}}, "Si₃N₄": {"is": "amorphous Si₃N₄ with 4.3 NH₂ and 4.3 NH per nm²", "note": "This is one patch of 1.2 nm² of one glass, whose sites differ from each other and from other patches'. Its top has tetrahedra that share an edge, which may be unusually reactive.", "slab's_band_edges_from_the_vacuum_eV": {"r²SCAN+rVV10": {"highest_filled": -4.53, "lowest_empty": -0.76}, "HSE06-D3(BJ)": {"highest_filled": -5.15, "lowest_empty": -0.75}}}}, "precursor_on_the_clean_surfaces": {"TiN(100)": {"cell": "1.16 nm², 104 atoms before the gas, 3×3 k-points and 540 eV", "whole_molecule": {"held_by": "2 bonds between its C and the face's Ti and 3 bonds between its O and the face's Ti", "shortest_distances_Å": {"its C to the face's Ti": 2.13, "its O to the face's Ti": 2.13}, "its_most_stretched_bond": "C–O, by 8%", "bader_charge_of_the_bound_molecule_e": -1.15, "binding_energy_eV": {"r²SCAN+rVV10": -1.53, "rev-vdW-DF2": -1.04, "optB88-vdW": -1.26, "spread": "0.49 eV (32%)"}, "vibrations": "calculated", "desorption": {"log10_prefactor_per_second_at_250_C": 19.3, "log10_rate_constant_per_second": {"r²SCAN+rVV10": [1.7, 5.1, 7.4], "rev-vdW-DF2": [7.6, 9.9, 11.4], "optB88-vdW": [5.0, 7.8, 9.6], "spread": [5.9, 4.8, 4.0]}}}, "fastest_reaction_by_r²SCAN+rVV10_at_250_C": {"equation": "Ru(tmm)(CO)₃ → Ru(tmm)(CO)₂* + CO*", "doubts": ["Some of these results are doubtful; see the notes after them."], "sort": "scission of its Ru–CO bond", "lengths_at_its_top_Å": {"Ru–C, parting": 2.74}, "bader_charge_of_the_gas's_atoms_at_its_end_e": -1.15, "reaction_energy_eV": {"r²SCAN+rVV10": -1.75, "rev-vdW-DF2": -1.32, "optB88-vdW": -1.57, "spread": "0.43 eV (25%)"}, "vibrations": "calculated", "log10_prefactor_per_second_at_250_C": 13.1, "notes_on_the_results": {"doubts": ["By r²SCAN+rVV10 at 250 °C its product mostly falls back, so its rate rests on the assumed further step, and would be higher if that is quicker, as when its parts move apart on the metal or one of them desorbs.", "Its reaction energy is that of a lower form of the product, to which no way was calculated."]}}, "other_reactions": [{"equation": "Ru(tmm)(CO)₃ → RuC₇H₆O₃*, with new covalent bonds", "r²SCAN+rVV10": {"reaction_energy_eV": -1.32}, "notes_on_the_results": {"doubts": ["At 250 °C its product mostly falls back."]}}, {"equation": "Ru(tmm)(CO)₃ → C₇H₅O₃Ru* + H*, by C–H scission, with the H going to the face's N", "r²SCAN+rVV10": {"reaction_energy_eV": 0.11}, "notes_on_the_results": {"doubts": ["At 250 °C its product mostly falls back."]}}]}, "Si₃N₄": {"cell": "1.16 nm², 105 atoms before the gas, 1×1 k-points and 540 eV", "whole_molecule": {"held_by": "no bond or hydrogen bond, going by distances", "shortest_distances_Å": {"its H to the face's N": 2.42}, "bader_charge_of_the_bound_molecule_e": -0.03, "binding_energy_eV": {"r²SCAN+rVV10": -0.68, "rev-vdW-DF2": -0.58, "optB88-vdW": -0.78, "HSE06-D3(BJ)": -0.76, "ωB97M-V": -0.72, "spread": "0.20 eV (29%)"}, "vibrations": "calculated", "desorption": {"log10_prefactor_per_second_at_250_C": 17.0, "log10_rate_constant_per_second": {"r²SCAN+rVV10": [10.3, 11.6, 12.4], "rev-vdW-DF2": [11.5, 12.6, "at once"], "optB88-vdW": [9.1, 10.6, 11.7], "HSE06-D3(BJ)": [9.3, 10.8, 11.8], "ωB97M-V": [9.8, 11.2, 12.1], "spread": [2.4, 2.0, null]}}}, "fastest_reaction_by_r²SCAN+rVV10_at_250_C": {"equation": "Ru(tmm)(CO)₃ → Ru(tmm)(CO)₂* + CO", "sort": "loss of its CO to the gas", "lengths_at_its_top_Å": {"Ru–C, parting": 2.59, "Ru–N, forming": 2.79}, "reaction_energy_with_the_by_product_in_the_gas_eV": {"r²SCAN+rVV10": 0.4, "rev-vdW-DF2": 0.5, "optB88-vdW": 0.27, "HSE06-D3(BJ)": 0.17, "ωB97M-V": 0.06, "spread": "0.44 eV (110%)"}, "desorption_barrier_of_the_by_product_eV": {"r²SCAN+rVV10": 0.23, "rev-vdW-DF2": 0.2, "optB88-vdW": 0.27, "HSE06-D3(BJ)": 0.23, "ωB97M-V": 0.22, "spread": "0.07 eV (30%)"}, "vibrations": "calculated", "log10_prefactor_per_second_at_250_C": 13.0}, "other_reactions": [{"equation": "N–H* + Ru(tmm)(CO)₃ → N–Ru(CO)₃(tmm·H)*", "doubts": ["Some of these results are doubtful; see the notes after them."], "r²SCAN+rVV10": {"reaction_energy_eV": -0.41}, "notes_on_the_results": {"doubts": ["At 250 °C its product mostly falls back.", "Its saddle is very loose, or another motion's.", "Its reaction energy is that of a lower form of the product, to which no way was calculated."]}}, {"equation": "Ru(tmm)(CO)₃ → RuC₇H₆O₃(NH₂)*, with what it took from the face in brackets", "r²SCAN+rVV10": {"reaction_energy_eV": -0.61}}]}}, "inhibitor_on_the_clean_surfaces": {"TiN(100)": {"cell": "1.16 nm², 104 atoms before the gas, 3×3 k-points and 510 eV", "whole_molecule": {"held_by": "1 bond between its Si and the face's N and 2 bonds between its Cl and the face's Ti", "shortest_distances_Å": {"its Si to the face's N": 1.75, "its Cl to the face's Ti": 2.51}, "its_most_stretched_bond": "Si–Cl, by 18%", "bader_charge_of_the_bound_molecule_e": -0.01, "binding_energy_eV": {"r²SCAN+rVV10": -1.6, "rev-vdW-DF2": -1.3, "optB88-vdW": -1.43, "spread": "0.30 eV (19%)"}, "vibrations": "calculated", "desorption": {"log10_prefactor_per_second_at_250_C": 17.9, "log10_rate_constant_per_second": {"r²SCAN+rVV10": [0.0, 3.4, 5.7], "rev-vdW-DF2": [3.5, 6.3, 8.1], "optB88-vdW": [2.0, 5.0, 7.1], "spread": [3.5, 2.9, 2.4]}}}, "fastest_reaction_by_r²SCAN+rVV10_at_250_C": {"equation": "SiMe₂Cl₂ → SiMe₂Cl* + Cl*", "doubts": ["Some of these results are doubtful; see the notes after them."], "sort": "scission of its Si–Cl bond", "lengths_at_its_top_Å": {"Si–Cl, parting": 3.48}, "bader_charge_of_the_gas's_atoms_at_its_end_e": 0.01, "reaction_energy_eV": {"r²SCAN+rVV10": -1.73, "rev-vdW-DF2": -1.41, "optB88-vdW": -1.58, "spread": "0.32 eV (18%)"}, "vibrations": "calculated", "notes_on_the_results": {"doubts": ["By r²SCAN+rVV10 at 250 °C its product mostly falls back, so its rate rests on the assumed further step, and would be higher if that is quicker.", "Another proposed path, which might be lower, came to nothing in DFT."]}}}, "Si₃N₄": {"cell": "1.16 nm², 105 atoms before the gas, 1×1 k-points and 510 eV", "whole_molecule": {"held_by": "1 bond between its Si and the face's N and 4 hydrogen bonds between its Cl and the face's H", "shortest_distances_Å": {"its Si to the face's N": 1.84, "its Cl to the face's H": 2.4}, "its_most_stretched_bond": "Si–Cl, by 15%", "bader_charge_of_the_bound_molecule_e": -0.04, "binding_energy_eV": {"r²SCAN+rVV10": -0.58, "rev-vdW-DF2": -0.52, "optB88-vdW": -0.68, "HSE06-D3(BJ)": -0.78, "ωB97M-V": -0.69, "spread": "0.26 eV (45%)"}, "vibrations": "calculated", "desorption": {"log10_prefactor_per_second_at_250_C": 12.4, "log10_rate_constant_per_second": {"r²SCAN+rVV10": [5.2, 6.6, 7.5], "rev-vdW-DF2": [5.5, 6.8, 7.7], "optB88-vdW": [5.6, 6.9, 7.8], "HSE06-D3(BJ)": [4.6, 6.1, 7.1], "ωB97M-V": [4.8, 6.3, 7.2], "spread": [1.0, 0.8, 0.7]}}}, "fastest_reaction_by_r²SCAN+rVV10_at_250_C": {"equation": "N–H* + SiMe₂Cl₂ → N–SiMe₂Cl* + HCl", "sort": "exchange of its Cl with the face's N–H", "lengths_at_its_top_Å": {"N–H, parting": 1.44, "Si–Cl, parting": 3.31, "Si–N, forming": 1.74}, "earlier_saddle_on_the_way_to_the_bound_molecule_eV": {"r²SCAN+rVV10": 0.03, "rev-vdW-DF2": 0.06, "optB88-vdW": -0.1, "HSE06-D3(BJ)": -0.12, "ωB97M-V": -0.05, "spread": "0.18 eV"}, "reaction_energy_with_the_by_product_in_the_gas_eV": {"r²SCAN+rVV10": -0.2, "rev-vdW-DF2": -0.2, "optB88-vdW": -0.33, "HSE06-D3(BJ)": -0.39, "ωB97M-V": -0.32, "spread": "0.19 eV (95%)"}, "desorption_barrier_of_the_by_product_eV": {"r²SCAN+rVV10": 1.05, "rev-vdW-DF2": 0.95, "optB88-vdW": 1.01, "HSE06-D3(BJ)": 1.12, "ωB97M-V": 1.0, "spread": "0.17 eV (16%)"}, "vibrations": "calculated and estimated", "log10_prefactor_per_second_at_250_C": 13.5, "notes_on_the_results": {"doubts": ["Bonds other than its own changed too, and the energies include that.", "The bound molecule, or a like form of it, lies on its path, past a saddle at +0.03 eV in r²SCAN+rVV10. That saddle counts in the rate from the gas and in desorption, though another way in might be lower. The top that is given is the highest after it, and its vibrations are estimated.", "At its path's end the HCl has given its proton to another atom, so its desorption energy includes its forming again."]}}, "other_reactions": [{"equation": "SiMe₂Cl₂ → SiC₂H₆Cl* + Cl*", "r²SCAN+rVV10": {"reaction_energy_eV": -0.83}, "notes_on_the_results": {"doubts": ["At 250 °C its product mostly falls back."]}}]}}, "inhibitor_layers": {"TiN(100)": {"form": "a layer of SiC₂H₆Cl and Cl from SiMe₂Cl₂, held by Si–N and Cl–Ti bonds (SiMe₂Cl₂ → SiC₂H₆Cl* + Cl*)", "doubts": ["Some of these results are doubtful; see the notes after them."], "molecules_in_the_cell": 3, "molecules_per_nm2": 1.7, "height_Å": 4.1, "bonds_to_the_face_of_its_largest_fragment": {"Si–N": {"for_each_molecule": 1.0, "mean_Å": 1.73}, "Cl–Ti": {"for_each_molecule": 1.0, "mean_Å": 2.67}}, "share_of_the_face_hidden_from_above": 0.71, "widest_opening_from_above_Å": 3.4, "widest_opening_with_one_missing_Å": 6.1, "energy_of_adding_the_first_eV": {"r²SCAN+rVV10": -1.71, "rev-vdW-DF2": -1.39, "optB88-vdW": -1.56, "spread": "0.32 eV (19%)"}, "loss_by_heat": {"equation": "C₂H₆ClSi* → CH₃* + CH₃ClSi*", "doubts": ["Only the scission of one of each molecule's Si–C bonds was searched. Its other bonds may part far sooner.", "Some of these results are doubtful; see the notes after them."], "reaction_energy_eV": {"r²SCAN+rVV10": 1.3, "rev-vdW-DF2": 1.36, "optB88-vdW": 1.33, "spread": "0.06 eV (5%)"}, "vibrations": "calculated and estimated", "log10_rate_of_crossing_its_top_per_molecule_per_second": {"r²SCAN+rVV10": [-7.0, -3.1, -0.5], "rev-vdW-DF2": [-7.2, -3.3, -0.6], "optB88-vdW": [-7.5, -3.5, -0.8], "spread": [0.5, 0.4, 0.3]}, "notes_on_the_results": {"doubts": ["By r²SCAN+rVV10 at 250 °C its product mostly falls back, so its rate of crossing is an upper limit on its decomposing by this path.", "In C₂H₆ClSi* → CH₃* + CH₃ClSi* nothing was followed to the gas. Its products lie where the path ended, which may be far above their lowest places. So the molecule may decompose nearly as fast as it crosses that top."]}}, "notes_on_the_results": {"doubts": ["The program warned of the cell with 1 molecule (density in vacuum).", "The program warned of the cell with 2 molecules (density in vacuum).", "The program warned of the cell with 3 molecules (density in vacuum).", "The program warned of the cell with 4 molecules (density in vacuum).", "The program warned of the layer with a hole (density in vacuum)."]}}, "Si₃N₄": {"form": "a layer of SiC₂H₆Cl from SiMe₂Cl₂, held by Si–N bonds, in place of some of the face's H (SiMe₂Cl₂ + H* → SiC₂H₆Cl* + HCl)", "molecules_in_the_cell": 3, "molecules_per_nm2": 2.6, "height_Å": 3.3, "bonds_to_the_face": {"Si–N": {"for_each_molecule": 1.0, "mean_Å": 1.71}}, "share_of_the_face_hidden_from_above": 0.76, "widest_opening_from_above_Å": 4.3, "widest_opening_with_one_missing_Å": 4.8, "face's_protons_left_in_the_cell": {"N–H": 12}, "energy_of_adding_the_first_eV": {"r²SCAN+rVV10": -0.2, "rev-vdW-DF2": -0.19, "optB88-vdW": -0.33, "HSE06-D3(BJ)": -0.38, "ωB97M-V": -0.32, "spread": "0.19 eV (95%)"}, "loss_by_heat": {"equation": "C₂H₇ClNSi* + H* → C₂H₈ClNSi", "doubts": ["Some of these results are doubtful; see the notes after them."], "reaction_energy_with_the_by_product_in_the_gas_eV": {"r²SCAN+rVV10": 3.49, "rev-vdW-DF2": 3.16, "optB88-vdW": 3.45, "HSE06-D3(BJ)": 3.7, "ωB97M-V": 3.75, "spread": "0.59 eV (17%)"}, "vibrations": "calculated", "log10_rate_per_molecule_per_second": {"r²SCAN+rVV10": [-21.2, -13.5, -8.3], "rev-vdW-DF2": [-17.4, -10.4, -5.7], "optB88-vdW": [-20.8, -13.1, -8.0], "HSE06-D3(BJ)": [-23.8, -15.6, -10.1], "ωB97M-V": [-24.4, -16.1, -10.4], "spread": [7.0, 5.7, 4.7]}, "notes_on_the_results": {"doubts": ["The layer is crowded, in that its weakest molecule gains 0.4 eV less than a lone one in r²SCAN+rVV10. Any one molecule's loss can relieve that, so a fast loss may only thin the layer."]}}}}, "precursor_on_a_full_layer": {"TiN(100)": {"note": "These take the layer as given, though r²SCAN+rVV10 doesn't show it to stay at 250 or 350 °C.", "cell": "1.78 nm², with 193 atoms in the slab and its layer, 2×2 k-points and a cutoff of 540 eV", "not_searched": ["No attack on the inhibitor was searched, since none of the usual sorts suits it and this precursor.", "The clean face's reaction Ru(tmm)(CO)₃ → C₇H₅O₃Ru* + H*, by C–H scission, with the H going to the face's N wasn't searched here.", "The clean face's reaction Ru(tmm)(CO)₃ → RuC₇H₆O₃*, with new covalent bonds wasn't searched here."], "whole_molecule": {"held_by": "bonding of its O to the face's Ti", "shortest_distances_Å": {"its O to the face's Ti": 2.26}, "height_of_its_Ru_above_the_undisturbed_layer's_highest_heavy_atom_Å": 2.0, "bader_charge_of_the_bound_molecule_e": -0.04, "binding_energy_eV": {"r²SCAN+rVV10": -1.07, "rev-vdW-DF2": -0.91, "optB88-vdW": -1.16, "spread": "0.25 eV (23%)"}, "vibrations": "estimated", "desorption": {"log10_prefactor_per_second_at_250_C": 17.2, "log10_rate_constant_per_second": {"r²SCAN+rVV10": [5.4, 7.7, 9.2], "rev-vdW-DF2": [7.3, 9.2, 10.5], "optB88-vdW": [4.3, 6.8, 8.5], "spread": [3.0, 2.4, 2.0]}}}, "fastest_reaction_by_r²SCAN+rVV10_at_250_C": {"equation": "Ru(tmm)(CO)₃ → Ru(tmm)(CO)₂* + CO*", "doubts": ["Some of these results are doubtful; see the notes after them."], "sort": "scission of its Ru–CO bond", "lengths_at_its_top_Å": {"Ru–C, parting": 2.71}, "reaction_energy_eV": {"r²SCAN+rVV10": -0.14, "rev-vdW-DF2": 0.04, "optB88-vdW": -0.27, "spread": "0.31 eV (221%)"}, "vibrations": "estimated", "log10_prefactor_per_second_at_250_C": 12.0, "notes_on_the_results": {"doubts": ["By r²SCAN+rVV10 at 250 °C its product mostly falls back, so its rate rests on the assumed further step, and would be higher if that is quicker.", "Its saddle wasn't followed down to the reactants and the products.", "Its saddle comes from an annealed start. The first start gave only a constrained structure, which lay at about its product's level or under it. A lower saddle may exist."]}}}, "Si₃N₄": {"cell": "1.16 nm², with 132 atoms in the slab and its layer, 1×1 k-points and a cutoff of 540 eV", "not_searched": ["No attack on the inhibitor was searched, since none of the usual sorts suits it and this precursor.", "The clean face's reaction Ru(tmm)(CO)₃ → RuC₇H₆O₃(NH₂)*, with what it took from the face in brackets wasn't searched here.", "The products of loss of its CO to the gas didn't keep their bonds as DFT relaxed them."], "whole_molecule": {"held_by": "no bond or hydrogen bond, going by distances", "shortest_distances_Å": {"its H to an inhibitor's Cl": 2.72}, "height_of_its_Ru_above_the_undisturbed_layer's_highest_heavy_atom_Å": 2.4, "bader_charge_of_the_bound_molecule_e": -0.01, "binding_energy_eV": {"r²SCAN+rVV10": -0.55, "rev-vdW-DF2": -0.49, "optB88-vdW": -0.73, "HSE06-D3(BJ)": -0.58, "ωB97M-V": -0.61, "spread": "0.24 eV (44%)"}, "vibrations": "estimated", "desorption": {"log10_rate_constant_per_second": {"r²SCAN+rVV10": [12.4, "at once", "at once"], "rev-vdW-DF2": ["at once", "at once", "at once"], "optB88-vdW": [10.2, 11.6, 12.6], "HSE06-D3(BJ)": [11.9, "at once", "at once"], "ωB97M-V": [11.6, "at once"]}}}}}, "precursor_on_a_layer_with_one_molecule_missing": {"TiN(100)": {"note": "These take the layer as given, though r²SCAN+rVV10 doesn't show it to stay at 250 or 350 °C.", "cell": "1.78 nm², with 182 atoms in the slab and its layer, 2×2 k-points and a cutoff of 540 eV", "not_searched": ["No attack on the inhibitor was searched, since none of the usual sorts suits it and this precursor.", "The clean face's reaction Ru(tmm)(CO)₃ → C₇H₅O₃Ru* + H*, by C–H scission, with the H going to the face's N wasn't searched here.", "The clean face's reaction Ru(tmm)(CO)₃ → RuC₇H₆O₃*, with new covalent bonds wasn't searched here."], "whole_molecule": {"held_by": "bonding of its O to the face's Ti", "shortest_distances_Å": {"its O to the face's Ti": 2.4}, "height_of_its_Ru_above_the_undisturbed_layer's_highest_heavy_atom_Å": 1.1, "bader_charge_of_the_bound_molecule_e": -0.09, "binding_energy_eV": {"r²SCAN+rVV10": -1.14, "rev-vdW-DF2": -0.9, "optB88-vdW": -1.16, "spread": "0.26 eV (23%)"}, "vibrations": "estimated", "desorption": {"log10_prefactor_per_second_at_250_C": 17.5, "log10_rate_constant_per_second": {"r²SCAN+rVV10": [4.8, 7.2, 8.9], "rev-vdW-DF2": [7.6, 9.5, 10.8], "optB88-vdW": [4.6, 7.1, 8.7], "spread": [3.0, 2.4, 2.1]}}}}, "Si₃N₄": {"cell": "1.16 nm², with 123 atoms in the slab and its layer, 1×1 k-points and a cutoff of 540 eV", "not_searched": ["No attack on the inhibitor was searched, since none of the usual sorts suits it and this precursor.", "The clean face's reaction Ru(tmm)(CO)₃ → RuC₇H₆O₃(NH₂)*, with what it took from the face in brackets wasn't searched here."], "whole_molecule": {"held_by": "no bond or hydrogen bond, going by distances", "shortest_distances_Å": {"its H to an inhibitor's Cl": 2.69}, "height_of_its_Ru_above_the_undisturbed_layer's_highest_heavy_atom_Å": 1.3, "bader_charge_of_the_bound_molecule_e": -0.03, "binding_energy_eV": {"r²SCAN+rVV10": -0.59, "rev-vdW-DF2": -0.52, "optB88-vdW": -0.8, "HSE06-D3(BJ)": -0.62, "ωB97M-V": -0.65, "spread": "0.28 eV (47%)"}, "vibrations": "estimated", "desorption": {"log10_prefactor_per_second_at_250_C": 17.6, "log10_rate_constant_per_second": {"r²SCAN+rVV10": [11.8, 12.9, "at once"], "rev-vdW-DF2": ["at once", "at once"], "optB88-vdW": [9.4, 11.0, 12.0], "HSE06-D3(BJ)": [11.5, "at once"], "ωB97M-V": [11.1, 12.4, "at once"]}}}, "fastest_reaction_by_r²SCAN+rVV10_at_250_C": {"equation": "Ru(tmm)(CO)₃ → Ru(tmm)(CO)₂* + CO", "doubts": ["Some of these results are doubtful; see the notes after them."], "sort": "loss of its CO to the gas", "lengths_at_its_top_Å": {"Ru–C, parting": 2.78, "Ru–N, forming": 2.83}, "reaction_energy_with_the_by_product_in_the_gas_eV": {"r²SCAN+rVV10": 0.92, "rev-vdW-DF2": 1.03, "optB88-vdW": 0.75, "HSE06-D3(BJ)": 0.81, "ωB97M-V": 0.57, "spread": "0.46 eV (50%)"}, "desorption_barrier_of_the_by_product_eV": {"r²SCAN+rVV10": 0.1, "rev-vdW-DF2": 0.09, "optB88-vdW": 0.13, "HSE06-D3(BJ)": 0.12, "ωB97M-V": 0.09, "spread": "0.04 eV (40%)"}, "vibrations": "estimated", "log10_prefactor_per_second_at_250_C": 13.0, "notes_on_the_results": {"doubts": ["Its saddle wasn't followed down to the reactants and the products."]}}}}, "comparison": {"about": "These are calculated steps on ideal slabs, and no forecast of whether or where a film grows, even where the methods agree. A rule that we built on such steps called 22 of 50 published cases of selective deposition rightly (44%), where always saying “no selectivity” gets 25. What follows comes from the same states as the rates above. The precursor's uptake is how often an empty site gains it for at least a second. Where the bound molecule stays that long, every collision is assumed to count, less any that a calculated saddle before that state turns back. Otherwise it's the collisions times the chance of its likeliest reaction that leaves its central atom there. It has a range where a product can fall back or carry that atom off, or where the whole molecule, if it ignored its neighbours, would fill most sites but leaves within a second, as the further step that uses that state up takes a second or no time. Where r²SCAN+rVV10 has a by-product leave within that second, its calculated exit is the further step, and gives no range. By our own criterion the inhibitor stays where a lone molecule takes the layer's form within 100 s at 100 Pa, and then can't return to the gas within a second. A form that loses an H to a metal, or an acidic one to a bare metallic nitride's N or a metal's adsorbed O (whose hop to the metal is assumed), stays instead unless it's over 0.2 eV uphill in free energy, with that H adsorbed or gone as H₂ at 0.1 Pa, and always where we lack the H's energy. The layer is then taken to be complete, unless heat removes one of its molecules, or takes one over the top of a scission on a metal (other than a β hydrogen's), within a second, which may only thin it, and the precursor then has no rate. Nor has it where a form that wouldn't last crosses such a top, or loses one of two fragments other than H, sooner than it returns to the gas. Otherwise, where no form stays the surface is taken to be clean, though a few molecules may still break there, and where only another form does, whose layer wasn't calculated, the precursor has no rate. A layer is full by our own cut-off on what a further molecule gains, and a missing molecule's site is as it was before the inhibitor came. Further bonds, cross-links and reactions of a molecule's leftover ligands are left out, and only a few sorts of loss were searched. A form that has given off a by-product is assumed not to return, though on a hydroxylated oxide it might, by taking a neighbouring OH's proton.", "the_inhibitor's_fate": {"TiN(100)": {"note": "These leave out a possible way of decomposing, which wasn't searched.", "r²SCAN+rVV10": ["stays", "doesn't stay", "doesn't stay but may leave fragments"], "rev-vdW-DF2": ["doesn't stay", "doesn't stay", "doesn't stay"], "optB88-vdW": ["stays", "doesn't stay", "doesn't stay but may leave fragments"]}, "Si₃N₄": {"r²SCAN+rVV10": ["stays", "stays", "stays"], "rev-vdW-DF2": ["stays", "stays", "stays"], "optB88-vdW": ["stays", "stays", "stays"], "HSE06-D3(BJ)": ["stays", "stays", "stays"], "ωB97M-V": ["stays", "stays", "stays"]}}, "log10_of_the_precursor's_uptake_on_TiN(100)_over_that_on_Si₃N₄": {"without the inhibitor": {"r²SCAN+rVV10": ["9.8 to 14.6", "7.6 to 13.8", "4.3 to 12.1"], "rev-vdW-DF2": ["6.8 to 14.6", "3.6 to 12.0", "0.9 to 9.7"], "optB88-vdW": ["6.6 to 12.8", "3.6 to 11.2", "0.9 to 9.0"], "spread": [3.2, 4.0, 3.4]}}, "at_250_C": {"the inhibitor": "By r²SCAN+rVV10, on TiN(100) the inhibitor doesn't stay, and on Si₃N₄ it stays. On Si₃N₄ each of its molecules keeps a reactive group on its Si, whose further reactions are left out. On Si₃N₄ no rate is given for the layer's loss by H₂.", "without the inhibitor": "By r²SCAN+rVV10, on TiN(100) the precursor is taken up by reacting (Ru(tmm)(CO)₃ → Ru(tmm)(CO)₂* + CO*), at about 10^3 s⁻¹, or at about 10^4 s⁻¹ if the product of another path (Ru(tmm)(CO)₃ → RuC₇H₆O₃*, with new covalent bonds), which can fall back, is used up at once. On Si₃N₄ the precursor is taken up by reacting (Ru(tmm)(CO)₃ → Ru(tmm)(CO)₂* + CO), at about 10^-10 s⁻¹, or at about 10^-5 s⁻¹ if the product of another path (N–H* + Ru(tmm)(CO)₃ → N–Ru(CO)₃(tmm·H)*), which can fall back, is used up at once. Its calculated uptake is at least tenfold faster on TiN(100) by all 3 methods."}}, "run_times": {"about": "Measured hours of all the calculations that this pair draws on, most of which other records share. A card is a GPU.", "programs": ["dft", "dft", "PET-MAD-S 1.6.0", "simple-dftd3 1.7"], "r²SCAN+rVV10": {"core_hours": 1214.48}, "rev-vdW-DF2": {"core_hours": 125.05}, "optB88-vdW": {"core_hours": 139.08}, "HSE06-D3(BJ)": {"core_hours": 34.69, "card_hours": 0.07}, "ωB97M-V": {"core_hours": 151.89, "card_hours": 0.12}, "searches, and other runs": {"core_hours": 501.73, "card_hours": 0.25}}}